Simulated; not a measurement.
{"formula": "UMn4P2", "space_group": "P4_2/mnm", "property": "electric field gradients and quadrupole couplings", "method": {"name": "r²SCAN", "program": "dft", "known_error": "In our tests on 74 crystals, none a known magnet or with a U, 83 quadrupole couplings lay typically 10% from the measured ones, but small ones can be far off, and in four salts with nearly degenerate d orbitals Fe's Mössbauer splittings were mostly 1.6 to 3 times too large."}, "notes": ["The gradients are for atoms at rest. Vzz is the tensor's principal value of largest size. A coupling is the size of eQVzz/h, for the isotope's tabulated quadrupole moment Q (Stone, IAEA, INDC(NDS)-0833, 2021).", "Spin–orbit coupling is left out, which can move the gradients at and beside U. In our tests it moved some heavy elements' by next to nothing, and Bi's in Bi₂Se₃ by over half.", "The gradients are those of the magnetic state, whose order, uneven filling of the orbitals or slight distortion can give a site a gradient or an asymmetry that the structure's symmetry forbids. Where it makes a site's atoms differ, the largest is given. An NQR line leaves out the hyperfine field of that order, which would split it.", "The remaining notes are on the crystal's structure and ground state.", "A partly filled 5f shell has several states in r²SCAN, and a calculation can end in one that is up to 0.1 eV per atom above the lowest, with another gap and another ranking of the magnetic orders. In our tests, r²SCAN's volumes for metals with moments on uranium ran from 4% too small to 7% too large.", "DFT can miss strong correlation in the 5f bands of uranium, so the real states at the Fermi level may be quite different.", "r²SCAN can give a metal moments that are too large, or that the real one lacks, and can choose the wrong order.", "r²SCAN's large moments on Mn made several metals' volumes over 5% too large in our tests."], "caution": "Some of these results are doubtful; see the notes after them.", "structure": {"cell": {"a": 7.559, "c": 3.687}, "sites": [["U", "2a", 0, 0, 0], ["Mn", "8i", 0.1656, 0.5787, 0], ["P", "4f", 0.2831, 0.2831, 0]], "relaxed_in": "r²SCAN", "starting_structure": "a calculated one from the Materials Project"}, "values": {"sites": {"U": {"Vzz_1e21_V_per_m2": null}, "Mn": {"Vzz_1e21_V_per_m2": -1.78, "asymmetry": 0.71, "Vzz_axis": "at right angles to c", "isotope": "55Mn", "quadrupole_coupling_size_MHz": 14.2, "highest_NQR_line_MHz": 3.95}, "P": {"Vzz_1e21_V_per_m2": 0.78, "asymmetry": 0.38}}}, "ground_state": {"method": "r²SCAN", "program": "dft", "energy_above_hull_meV_per_atom": 0, "magnetic_order": "antiferromagnetic"}, "notes_on_the_results": {"notes": ["In 10²¹ V/m², Vzz comes out as −4.97 (asymmetry 0.71) at U. That isn't given as a value, since the f shell may be partly filled, and this calculation can't be relied on for which of its orbitals are filled.", "By Löwdin's projections, Mn's d orbitals hold 5.73 electrons, and dxy + dx²−y² − (dxz + dyz)/2 − dz² is −0.07, with z along the axis of Vzz. These counts move charge from anions to cations, so they compare only between sites with like neighbours, and to about 0.03 electron. A positive imbalance makes Vzz more positive, but uneven p orbitals, which aren't counted, often outweigh it.", "At P, a coarser mesh of k-points may change the gradient by up to a quarter, or by 0.04 × 10²¹ V/m² where it is small.", "The remaining notes are on the crystal's structure and ground state.", "The ground state's moments on uranium are the spins alone, without the orbital moments that spin–orbit coupling brings. The real moments on uranium, and their order, may be quite different, and in many such metals they vanish."]}, "run_times": {"this_property": ["r²SCAN single point with electric field gradients, 2 runs (14 atoms, spin-polarised): 47 s (448 k-points) and 80 s (882 k-points) on 16 vCPUs (AMD EPYC).", "r²SCAN single point (14 atoms, 448 k-points, spin-polarised): 85 s on 16 vCPUs (AMD EPYC).", "Together these used 57 vCPU-minutes."]}}